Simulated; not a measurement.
{"material": "amorphous SiO₂/largely crystalline HfO₂ with an oxide layer of 50% Lu and 50% P", "family": "dipole layers between amorphous silica and largely crystalline hafnia", "design": {"dopant": "P", "codopant": "Lu", "share": 50}, "added_cations_1e14_per_cm2": {"Lu": 3.63, "P": 3.63}, "method": "Learned potentials made this structure. NEP89 quenched the two films, and PET-MAD relaxed them, and then, with every mass set to 25 u, melted the middle of the stack at 5000 K, held it at 3200 K for 4.5 ps, cooled it to 1400 K in 9 ps and then to 100 K, and relaxed it. r²SCAN at 500 eV (PAW, Γ point, dipole correction) then relaxed it for up to 12 steps, towards 0.12 eV/Å. Atoms tagged 0 stayed where the potentials put them, and those tagged 2 moved as one body. The undoped stacks' and crystalline oxides' values were calculated beforehand in the DFT code, with the same PAW files. A threshold shift is the vacuum step of a blank, which is the same stack with a layer of HfO₂, less this stack's. In trials with P alone, no chain of bonds joined the silica to the hafnia in 3 of 16 cells. The shift of such a cell is that of two separate faces with the oxide between them, and not of a bonded gate stack.", "check_against_measurements": "This method missed its check: for six elements, differences between mean shifts were 0.32 V off, where 0.25 was allowed and predicting no change gives 0.44. That supports a large change's direction, and not its size. The other quantities are unchecked. No measured shift was compared for Lu. No measured shift was compared for P.", "limits": "There is no silicon channel, gate metal or fixed charge, and the layer was put at the interface by hand. The potentials have no explicit long-range electrostatics. PET-MAD's energies favour large dipoles more than r²SCAN's do, so it probably exaggerates differences between layers. The slab's free faces can set its gap. The melt's height is fixed by an assumed volume for each oxide, which the added thickness mostly repeats.", "note": "This is one small glass. Its step scatters from glass to glass by 0.6 to 1.2 V, depending on the layer, so only the mean of many is a prediction. A state's shares are as the DFT code divides it among the atoms, and another division would give other shares.", "zero_of_the_shifts": "The blank only adds HfO₂ to HfO₂, which should shift nothing, yet its vacuum step lies 0.26 ± 0.05 V from that of the stack with no layer, for an unknown cause. So the zero of these shifts is unsure by about that much, and those from the blank were mostly more negative than the measured ones.", "threshold_shift_of_all_cells_V": {"mean": -0.295, "standard_error": 0.094, "cells": 126, "mean_from_the_stack_with_no_layer": -0.034}, "r2SCAN": {"vacuum_step_hafnia_less_silica_eV": -1.719, "slab_gap_eV": 3.766, "highest_filled_state_shares": {"O": 0.91, "Si": 0.0, "Hf": 0.03, "Lu": 0.05, "P": 0.01}, "lowest_empty_state_shares": {"O": 0.45, "Si": 0.0, "Hf": 0.54, "Lu": 0.0, "P": 0.0}, "threshold_shift_V": 0.017, "largest_force_left_eV_per_angstrom": 0.063, "dopants": {"Lu": {"effective_coordination_number": 4.46, "oxygen_bond_angstrom": 2.157, "share_of_its_oxygens_on_Si": 0.29, "share_of_its_oxygens_on_Hf": 0.53}, "P": {"effective_coordination_number": 3.97, "oxygen_bond_angstrom": 1.534, "share_of_its_oxygens_on_Si": 0.12, "share_of_its_oxygens_on_Hf": 0.56}}, "Si_O_Si_bridges": 44, "oxygens_on_one_Si": 8, "O_O_bonds": 0}, "structure_from_the_learned_potentials": {"cell_angstrom": [10.5, 10.5, 30.0], "elements": "O O O O O Si Si Si Si O Si Si O O O O O O O O Si Si O O Si Si O O O O Si O O Si Si O O Si O O Si Si Si Si O Si O O O O O O Si Si O O O Si O O O O O Si O O O O O Si O O Hf O Hf Hf Hf Hf O O O O O O O O O O O Hf O O O O O O O O O O O O O O Hf Hf Hf O O O O O Hf Hf Hf O O O O O Hf Hf Hf Hf Hf Hf O Hf O Hf Hf O O O O O Hf Hf O O Hf O O O Lu O O O O O O Lu O Lu O P O O O P P O Lu O O O O P", "tags": "011010011110010011100101011000111100001111111011100001110000000000111001221111211121211221222121121212211212212121211212122122221122111121222112111111111111111111111111", "positions_angstrom": [[1.5, 6.109, 8.774], [1.573, 0.541, 12.705], [8.285, 7.421, 15.437], [9.453, 1.032, 5.447], [10.349, 7.074, 13.675], [4.208, 8.184, 6.452], [9.647, 2.476, 6.242], [10.477, 5.615, 12.973], [9.887, 7.513, 15.164], [3.352, 9.361, 10.457], [8.225, 4.804, 9.596], [3.072, 6.487, 8.641], [7.533, 4.379, 8.143], [1.182, 5.511, 11.836], [8.498, 3.562, 5.828], [2.8, 2.696, 7.766], [2.066, 1.388, 10.033], [2.189, 2.991, 12.011], [2.51, 8.907, 14.705], [9.347, 2.106, 7.805], [7.524, 4.675, 6.557], [1.429, 1.642, 11.544], [7.769, 8.031, 7.886], [3.678, 4.674, 12.94], [6.704, 9.218, 7.916], [0.176, 6.859, 9.137], [8.973, 5.236, 12.536], [3.265, 4.152, 5.682], [8.193, 6.123, 6.172], [9.105, 8.671, 5.646], [2.081, 4.412, 12.714], [5.336, 2.437, 12.926], [9.016, 0.682, 9.954], [6.191, 1.105, 12.454], [9.963, 10.041, 5.958], [0.976, 9.902, 5.439], [5.645, 8.907, 6.731], [2.952, 1.328, 8.631], [5.397, 0.303, 11.315], [0.844, 4.491, 13.9], [7.459, 5.875, 12.198], [2.481, 8.019, 10.836], [8.878, 1.96, 10.959], [5.114, 4.012, 13.307], [9.56, 5.77, 9.608], [2.338, 2.895, 6.21], [7.675, 1.598, 11.993], [3.404, 6.823, 10.196], [7.25, 5.65, 10.582], [3.351, 7.867, 7.805], [0.69, 3.065, 6.077], [9.98, 10.101, 7.581], [4.397, 5.188, 6.32], [4.748, 10.092, 10.015], [5.845, 9.131, 9.316], [6.362, 4.852, 12.824], [5.934, 4.643, 6.117], [2.359, 10.478, 6.054], [3.961, 5.355, 7.888], [3.424, 9.337, 5.632], [2.252, 0.192, 7.686], [2.692, 1.472, 5.459], [4.458, 0.77, 8.894], [8.807, 7.499, 6.779], [10.143, 7.243, 7.642], [4.354, 6.725, 5.705], [0.902, 7.966, 10.217], [10.347, 2.079, 11.58], [8.523, 3.356, 10.247], [9.003, 0.622, 8.362], [7.481, 0.161, 7.932], [2.485, 7.871, 12.458], [3.978, 5.062, 24.132], [5.128, 3.311, 24.557], [7.818, 8.6, 20.209], [5.381, 3.765, 19.224], [8.882, 9.627, 17.24], [1.142, 8.556, 20.088], [10.378, 3.321, 24.561], [4.054, 0.448, 20.104], [8.427, 10.477, 19.04], [6.875, 5.2, 18.754], [2.686, 3.319, 24.508], [1.274, 3.342, 20.812], [5.448, 5.063, 22.743], [10.216, 0.74, 16.884], [5.819, 8.446, 19.33], [5.447, 8.564, 22.741], [10.374, 10.32, 24.556], [7.612, 1.547, 20.077], [7.932, 10.318, 24.506], [7.974, 8.568, 22.549], [5.449, 1.566, 22.738], [5.982, 7.03, 16.525], [2.683, 10.316, 24.504], [1.436, 10.337, 20.94], [1.49, 6.693, 20.891], [2.727, 1.571, 22.548], [1.648, 4.658, 18.488], [2.725, 8.57, 22.544], [9.741, 8.29, 20.288], [5.125, 10.315, 24.553], [5.122, 6.813, 24.556], [6.618, 3.469, 20.884], [7.662, 6.32, 17.157], [1.313, 10.321, 23.03], [2.514, 1.582, 20.451], [7.976, 5.067, 22.551], [10.374, 6.817, 24.557], [4.308, 5.61, 19.699], [7.931, 6.821, 24.507], [7.169, 6.788, 20.941], [6.566, 3.315, 23.031], [10.45, 3.536, 18.94], [1.316, 3.321, 23.033], [3.171, 8.311, 19.525], [9.059, 2.98, 20.371], [7.978, 1.57, 22.55], [6.678, 10.276, 20.961], [7.935, 3.318, 24.508], [2.516, 5.026, 20.285], [3.976, 8.564, 24.129], [9.226, 8.568, 24.134], [8.064, 4.987, 20.438], [6.562, 6.814, 23.032], [9.229, 5.067, 24.135], [2.682, 6.82, 24.5], [3.981, 1.564, 24.132], [7.261, 9.966, 16.243], [1.678, 5.407, 16.351], [6.564, 10.316, 23.031], [0.197, 8.57, 22.744], [3.713, 3.18, 20.16], [9.579, 5.282, 19.23], [2.773, 6.689, 17.173], [4.698, 1.985, 16.112], [9.23, 1.57, 24.136], [4.554, 9.171, 20.595], [0.199, 1.573, 22.745], [2.727, 5.065, 22.546], [1.311, 6.819, 23.028], [8.3, 7.939, 18.185], [6.262, 2.03, 18.757], [0.197, 5.069, 22.742], [6.479, 8.291, 14.513], [0.016, 3.69, 16.651], [4.72, 4.195, 17.336], [2.426, 6.422, 14.525], [2.138, 0.519, 16.571], [7.253, 7.325, 12.815], [8.726, 2.812, 17.906], [4.514, 7.056, 18.147], [6.353, 0.164, 13.783], [1.219, 10.448, 14.676], [0.009, 6.534, 16.274], [4.313, 3.452, 16.066], [1.254, 1.575, 18.717], [5.228, 4.081, 14.95], [8.216, 4.631, 16.194], [1.049, 0.478, 17.612], [3.023, 7.694, 13.944], [0.819, 9.585, 18.271], [6.635, 1.301, 15.56], [10.156, 9.102, 15.441], [8.518, 2.326, 15.444], [2.856, 3.737, 15.761], [4.536, 7.709, 13.932], [9.002, 3.343, 16.477]]}, "structure_after_r2SCAN": {"cell_angstrom": [10.5, 10.5, 30.0], "elements": "O O O O O Si Si Si Si O Si Si O O O O O O O O Si Si O O Si Si O O O O Si O O Si Si O O Si O O Si Si Si Si O Si O O O O O O Si Si O O O Si O O O O O Si O O O O O Si O O Hf O Hf Hf Hf Hf O O O O O O O O O O O Hf O O O O O O O O O O O O O O Hf Hf Hf O O O O O Hf Hf Hf O O O O O Hf Hf Hf Hf Hf Hf O Hf O Hf Hf O O O O O Hf Hf O O Hf O O O Lu O O O O O O Lu O Lu O P O O O P P O Lu O O O O P", "tags": "011010011110010011100101011000111100001111111011100001110000000000111001221111211121211221222121121212211212212121211212122122221122111121222112111111111111111111111111", "positions_angstrom": [[1.5, 6.109, 8.774], [1.534, 0.425, 12.536], [8.388, 7.478, 15.133], [9.453, 1.032, 5.447], [10.478, 7.162, 13.431], [4.208, 8.184, 6.452], [9.647, 2.476, 6.242], [10.521, 5.66, 12.808], [9.988, 7.584, 14.907], [3.347, 9.396, 10.412], [8.234, 4.811, 9.573], [3.072, 6.487, 8.641], [7.533, 4.379, 8.143], [1.192, 5.434, 11.653], [8.498, 3.562, 5.828], [2.8, 2.696, 7.766], [2.068, 1.454, 10.01], [2.209, 2.901, 12.154], [2.687, 8.987, 14.605], [9.347, 2.106, 7.805], [7.524, 4.675, 6.557], [1.423, 1.641, 11.507], [7.769, 8.031, 7.886], [3.7, 4.755, 12.722], [6.704, 9.218, 7.916], [0.178, 6.862, 9.128], [8.989, 5.318, 12.455], [3.265, 4.152, 5.682], [8.193, 6.123, 6.172], [9.105, 8.671, 5.646], [2.105, 4.421, 12.614], [5.334, 2.558, 12.605], [9.045, 0.695, 9.952], [6.194, 1.178, 12.385], [9.963, 10.041, 5.958], [0.976, 9.902, 5.439], [5.645, 8.907, 6.731], [2.952, 1.328, 8.631], [5.444, 0.274, 11.294], [0.897, 4.621, 13.812], [7.488, 5.98, 12.093], [2.475, 8.061, 10.776], [8.894, 1.982, 10.946], [5.132, 4.095, 13.096], [9.581, 5.754, 9.595], [2.338, 2.895, 6.21], [7.72, 1.586, 11.99], [3.406, 6.848, 10.184], [7.25, 5.704, 10.495], [3.351, 7.867, 7.805], [0.69, 3.065, 6.077], [9.98, 10.101, 7.581], [4.397, 5.188, 6.32], [4.763, 10.09, 9.999], [5.846, 9.113, 9.306], [6.39, 4.987, 12.756], [5.934, 4.643, 6.117], [2.359, 10.478, 6.054], [3.961, 5.355, 7.888], [3.424, 9.337, 5.632], [2.252, 0.192, 7.686], [2.692, 1.472, 5.459], [4.458, 0.77, 8.894], [8.807, 7.499, 6.779], [10.143, 7.243, 7.642], [4.354, 6.725, 5.705], [0.891, 7.988, 10.186], [10.369, 2.152, 11.547], [8.496, 3.369, 10.247], [9.003, 0.622, 8.362], [7.481, 0.161, 7.932], [2.474, 7.917, 12.389], [4.179, 5.359, 23.828], [5.329, 3.608, 24.253], [7.988, 8.887, 19.926], [5.511, 4.027, 18.923], [9.108, 9.791, 16.997], [1.307, 8.84, 19.851], [10.579, 3.618, 24.257], [4.23, 0.768, 19.742], [8.618, 10.714, 18.738], [6.979, 5.438, 18.489], [2.887, 3.616, 24.204], [1.433, 3.614, 20.527], [5.649, 5.359, 22.439], [10.484, 0.903, 16.49], [5.985, 8.747, 19.024], [5.648, 8.861, 22.436], [10.575, 10.617, 24.252], [7.811, 1.852, 19.672], [8.134, 10.615, 24.202], [8.176, 8.865, 22.245], [5.65, 1.862, 22.434], [6.124, 7.246, 16.291], [2.884, 10.612, 24.199], [1.613, 10.646, 20.65], [1.676, 6.969, 20.597], [2.928, 1.868, 22.244], [1.788, 4.848, 18.237], [2.926, 8.866, 22.24], [9.908, 8.553, 20.0], [5.326, 10.611, 24.249], [5.324, 7.109, 24.252], [6.774, 3.718, 20.562], [7.824, 6.508, 16.907], [1.514, 10.618, 22.726], [2.697, 1.87, 20.153], [8.177, 5.364, 22.247], [10.575, 7.114, 24.253], [4.455, 5.892, 19.356], [8.132, 7.118, 24.202], [7.33, 7.075, 20.639], [6.768, 3.612, 22.727], [10.606, 3.765, 18.727], [1.518, 3.618, 22.728], [3.337, 8.648, 19.249], [9.222, 3.29, 20.167], [8.179, 1.867, 22.246], [6.864, 10.601, 20.641], [8.136, 3.615, 24.204], [2.694, 5.301, 19.995], [4.177, 8.86, 23.825], [9.427, 8.864, 23.83], [8.199, 5.256, 20.138], [6.764, 7.111, 22.728], [9.43, 5.364, 23.831], [2.883, 7.116, 24.195], [4.182, 1.861, 23.828], [7.456, 10.076, 16.054], [1.786, 5.562, 16.161], [6.765, 10.613, 22.727], [0.398, 8.866, 22.44], [3.887, 3.489, 19.96], [9.67, 5.509, 18.864], [2.816, 6.905, 17.005], [4.651, 2.026, 15.985], [9.431, 1.867, 23.831], [4.747, 9.508, 20.282], [0.4, 1.87, 22.44], [2.928, 5.361, 22.242], [1.512, 7.115, 22.724], [8.478, 8.128, 17.925], [6.413, 2.293, 18.366], [0.398, 5.365, 22.438], [6.563, 8.45, 14.326], [0.084, 3.807, 16.47], [4.697, 4.296, 17.091], [2.592, 6.494, 14.415], [2.41, 0.6, 16.43], [7.319, 7.465, 12.625], [8.896, 2.846, 17.781], [4.605, 7.388, 17.853], [6.282, 0.336, 13.782], [1.348, 10.521, 14.554], [0.067, 6.612, 16.048], [4.289, 3.488, 15.859], [1.386, 1.806, 18.434], [5.235, 4.042, 14.739], [8.257, 4.69, 16.106], [1.242, 0.677, 17.359], [3.143, 7.774, 13.806], [0.895, 9.821, 18.047], [6.668, 1.424, 15.601], [10.282, 9.158, 15.222], [8.573, 2.404, 15.329], [2.842, 3.79, 15.536], [4.647, 7.792, 13.682], [9.085, 3.425, 16.338]]}, "run_times": ["melt and quench of 2 cells with the learned potential PET-MAD, 64 runs (168 atoms): 2,691 to 5,800 s each on 4 vCPUs (AMD EPYC, Intel Xeon).", "r²SCAN relaxation, 128 runs (168 atoms): 142 to 1,393 s each on 16 vCPUs (AMD EPYC, Intel Xeon).", "HSE06 single point, 4 runs (168 atoms): 432 to 876 s each on 16 vCPUs (AMD EPYC, Intel Xeon)."]}